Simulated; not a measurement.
{"formula": "C12H13CuN3O6", "space_group": "P-1", "property": "electric field gradients and quadrupole couplings", "method": {"name": "r²SCAN+rVV10", "program": "dft", "known_error": "In our tests on 74 crystals, none a known magnet or with a U, 83 quadrupole couplings lay typically 10% from the measured ones, but small ones can be far off, and in four salts with nearly degenerate d orbitals Fe's Mössbauer splittings were mostly 1.6 to 3 times too large."}, "notes": ["The gradients are for atoms at rest. Vzz is the tensor's principal value of largest size. A coupling is the size of eQVzz/h, for the isotope's tabulated quadrupole moment Q (Stone, IAEA, INDC(NDS)-0833, 2021). A site's number counts its element's sites in the structure's order.", "The gradients are those of the magnetic state, whose order, uneven filling of the orbitals or slight distortion can give a site a gradient or an asymmetry that the structure's symmetry forbids. Where it makes a site's atoms differ, the largest is given. An NQR line leaves out the hyperfine field of that order, which would split it.", "Our tests had no ²H, and no ¹⁴N in a molecule. Where water or a CH₃, NH₃ or NH₄ group turns, a measured coupling is an average, and can be far smaller.", "The remaining notes are on the crystal's structure and ground state.", "Without a U, the gap in r²SCAN+rVV10 of a compound with moments on an open d shell can be several times too narrow.", "r²SCAN+rVV10 can choose the wrong magnetic order, or give one to a crystal that really has none."], "caution": "Some of these results are doubtful; see the notes after them.", "values": {"sites": {"N1": {"Vzz_1e21_V_per_m2": 0.67, "asymmetry": 0.08, "isotope": "14N", "quadrupole_coupling_size_MHz": 0.331, "highest_NQR_line_MHz": 0.255}, "N2": {"Vzz_1e21_V_per_m2": -6.28, "asymmetry": 0.15, "isotope": "14N", "quadrupole_coupling_size_MHz": 3.1, "highest_NQR_line_MHz": 2.44}, "N3": {"Vzz_1e21_V_per_m2": -5.7, "asymmetry": 0.02, "isotope": "14N", "quadrupole_coupling_size_MHz": 2.82, "highest_NQR_line_MHz": 2.13}, "H1": {"Vzz_1e21_V_per_m2": 2.93, "asymmetry": 0.07, "isotope": "2H", "quadrupole_coupling_size_MHz": 0.202, "highest_NQR_line_MHz": 0.155}, "H2": {"Vzz_1e21_V_per_m2": 2.89, "asymmetry": 0.05, "isotope": "2H", "quadrupole_coupling_size_MHz": 0.2, "highest_NQR_line_MHz": 0.152}, "H3": {"Vzz_1e21_V_per_m2": 3.38, "asymmetry": 0.11, "isotope": "2H", "quadrupole_coupling_size_MHz": 0.233, "highest_NQR_line_MHz": 0.181}, "H4": {"Vzz_1e21_V_per_m2": 3.57, "asymmetry": 0.1, "isotope": "2H", "quadrupole_coupling_size_MHz": 0.247, "highest_NQR_line_MHz": 0.191}, "H5": {"Vzz_1e21_V_per_m2": 2.67, "asymmetry": 0.09, "isotope": "2H", "quadrupole_coupling_size_MHz": 0.184, "highest_NQR_line_MHz": 0.142}, "H6": {"Vzz_1e21_V_per_m2": 2.79, "asymmetry": 0.07, "isotope": "2H", "quadrupole_coupling_size_MHz": 0.193, "highest_NQR_line_MHz": 0.148}, "H7": {"Vzz_1e21_V_per_m2": 2.86, "asymmetry": 0.06, "isotope": "2H", "quadrupole_coupling_size_MHz": 0.197, "highest_NQR_line_MHz": 0.151}, "H8": {"Vzz_1e21_V_per_m2": 2.91, "asymmetry": 0.06, "isotope": "2H", "quadrupole_coupling_size_MHz": 0.201, "highest_NQR_line_MHz": 0.154}, "H9": {"Vzz_1e21_V_per_m2": 2.84, "asymmetry": 0.04, "isotope": "2H", "quadrupole_coupling_size_MHz": 0.196, "highest_NQR_line_MHz": 0.149}, "H10": {"Vzz_1e21_V_per_m2": 3.3, "asymmetry": 0.11, "isotope": "2H", "quadrupole_coupling_size_MHz": 0.228, "highest_NQR_line_MHz": 0.177}, "H11": {"Vzz_1e21_V_per_m2": 2.74, "asymmetry": 0.06, "isotope": "2H", "quadrupole_coupling_size_MHz": 0.189, "highest_NQR_line_MHz": 0.145}, "H12": {"Vzz_1e21_V_per_m2": 2.59, "asymmetry": 0.12, "isotope": "2H", "quadrupole_coupling_size_MHz": 0.179, "highest_NQR_line_MHz": 0.139}, "H13": {"Vzz_1e21_V_per_m2": 2.82, "asymmetry": 0.08, "isotope": "2H", "quadrupole_coupling_size_MHz": 0.195, "highest_NQR_line_MHz": 0.15}, "Cu": {"Vzz_1e21_V_per_m2": -11.2, "asymmetry": 0.23, "Vzz_axis": "at 82° to its shortest bond (to N)", "isotope": "63Cu", "quadrupole_coupling_size_MHz": 59.6, "highest_NQR_line_MHz": 30.1}, "C1": {"Vzz_1e21_V_per_m2": 2.88, "asymmetry": 0.15}, "C2": {"Vzz_1e21_V_per_m2": 3.86, "asymmetry": 0.07}, "C3": {"Vzz_1e21_V_per_m2": 2.66, "asymmetry": 0.63}, "C4": {"Vzz_1e21_V_per_m2": -2.41, "asymmetry": 0.89}, "C5": {"Vzz_1e21_V_per_m2": 2.98, "asymmetry": 0.24}, "C6": {"Vzz_1e21_V_per_m2": 2.48, "asymmetry": 0.03}, "C7": {"Vzz_1e21_V_per_m2": 3.17, "asymmetry": 0.08}, "C8": {"Vzz_1e21_V_per_m2": -2.11, "asymmetry": 0.6}, "C9": {"Vzz_1e21_V_per_m2": 3.36, "asymmetry": 0.83}, "C10": {"Vzz_1e21_V_per_m2": 3.43, "asymmetry": 0.05}, "C11": {"Vzz_1e21_V_per_m2": -3.27, "asymmetry": 0.63}, "C12": {"Vzz_1e21_V_per_m2": 2.14, "asymmetry": 0.29}, "O1": {"Vzz_1e21_V_per_m2": -21.3, "asymmetry": 0.92, "isotope": "17O", "quadrupole_coupling_size_MHz": 13.2, "highest_NQR_line_MHz": 3.53}, "O2": {"Vzz_1e21_V_per_m2": 22.2, "asymmetry": 0.59, "isotope": "17O", "quadrupole_coupling_size_MHz": 13.8, "highest_NQR_line_MHz": 3.9}, "O3": {"Vzz_1e21_V_per_m2": -12.6, "asymmetry": 0.84, "isotope": "17O", "quadrupole_coupling_size_MHz": 7.81, "highest_NQR_line_MHz": 2.12}, "O4": {"Vzz_1e21_V_per_m2": 21.5, "asymmetry": 0.85, "isotope": "17O", "quadrupole_coupling_size_MHz": 13.3, "highest_NQR_line_MHz": 3.61}, "O5": {"Vzz_1e21_V_per_m2": -11.7, "asymmetry": 0.65, "isotope": "17O", "quadrupole_coupling_size_MHz": 7.22, "highest_NQR_line_MHz": 2.02}, "O6": {"Vzz_1e21_V_per_m2": 12.4, "asymmetry": 0.03, "isotope": "17O", "quadrupole_coupling_size_MHz": 7.66, "highest_NQR_line_MHz": 2.3}}}, "structure": {"cell": {"a": 7.542, "b": 8.667, "c": 10.983, "alpha": 101.85, "beta": 103.92, "gamma": 102.77}, "sites": [["N", "2i", 0.0714, 0.1172, 0.2917], ["N", "2i", 0.2712, 0.5541, 0.037], ["N", "2i", 0.3017, 0.7496, 0.2559], ["H", "2i", 0.0752, 0.4063, 0.3157], ["H", "2i", 0.1137, 0.6139, 0.5238], ["H", "2i", 0.1166, 0.9105, 0.9513], ["H", "2i", 0.1608, 0.9946, 0.1007], ["H", "2i", 0.1382, 0.3489, 0.0895], ["H", "2i", 0.1428, 0.2339, 0.8817], ["H", "2i", 0.1761, 0.1553, 0.6592], ["H", "2i", 0.2644, 0.9086, 0.5498], ["H", "2i", 0.3379, 0.3657, 0.5711], ["H", "2i", 0.3197, 0.9754, 0.7867], ["H", "2i", 0.3844, 0.9869, 0.3705], ["H", "2i", 0.4704, 0.9046, 0.8617], ["H", "2i", 0.4715, 0.6581, 0.7019], ["Cu", "2i", 0.3801, 0.7898, 0.102], ["C", "2i", 0.1461, 0.5353, 0.3333], ["C", "2i", 0.1659, 0.6508, 0.4476], ["C", "2i", 0.2021, 0.4811, 0.1139], ["C", "2i", 0.2151, 0.5884, 0.2379], ["C", "2i", 0.2144, 0.3253, 0.8419], ["C", "2i", 0.2347, 0.2816, 0.7187], ["C", "2i", 0.2521, 0.8155, 0.4636], ["C", "2i", 0.2842, 0.4907, 0.9146], ["C", "2i", 0.3185, 0.8601, 0.3647], ["C", "2i", 0.3248, 0.4025, 0.6684], ["C", "2i", 0.3804, 0.6138, 0.8659], ["C", "2i", 0.3976, 0.5659, 0.7399], ["O", "2i", 0.083, 0.1244, 0.4066], ["O", "2i", 0.092, 0.9233, 0.7931], ["O", "2i", 0.1357, 0.8892, 0.0372], ["O", "2i", 0.2162, 0.1498, 0.2541], ["O", "2i", 0.4566, 0.9848, 0.8084], ["O", "2i", 0.4526, 0.7666, 0.9402]], "relaxed_in": "r²SCAN+rVV10", "starting_structure": "a measured one from the Crystallography Open Database"}, "ground_state": {"method": "r²SCAN+rVV10", "program": "dft", "energy_above_hull_meV_per_atom": 322, "magnetic_order": "antiferromagnetic"}, "notes_on_the_results": {"notes": ["By Löwdin's projections, Cu's d orbitals hold 9.29 electrons, and dxy + dx²−y² − (dxz + dyz)/2 − dz² is −0.57, with z along the axis of Vzz. These counts move charge from anions to cations, so they compare only between sites with like neighbours, and to about 0.03 electron. A positive imbalance makes Vzz more positive, but uneven p orbitals, which aren't counted, often outweigh it.", "Where the asymmetry is near 1, Vzz's sign and axis say little.", "The remaining notes are on the crystal's structure and ground state.", "The crystal's relaxation moved far from the starting structure.", "Its volume ends 7% smaller than in the measured structure from which it began. The calculation leaves out thermal and zero-point expansion."]}, "run_times": {"this_property": ["r²SCAN+rVV10 single point with electric field gradients (70 atoms, 60 k-points, spin-polarised): 5.3 min on 16 vCPUs (Intel Xeon).", "r²SCAN+rVV10 single point (70 atoms, 60 k-points, spin-polarised): 5.4 min on 16 vCPUs (Intel Xeon).", "Together these used 2.9 vCPU-hours."]}}